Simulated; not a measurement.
{"formula": "Cs2LiAgSe2", "space_group": "Ibam", "property": "orbital make-up of the electronic states", "method": {"name": "r²SCAN+rVV10, with Löwdin's projections of the states", "program": "our DFT code", "known_error": "In our tests on 61 crystals, our DFT code and VASP agreed within 0.05 eV on a centre and 1 point on a share nine times in ten, but another choice of orbitals often changes a share by 10 to 60% of itself, and typically moves a centre by 0.1 eV, or by 0.3 for an early metal's d and 0.7 for a metal's p."}, "notes": ["Our DFT code projects the states on free atoms' orbitals, made orthogonal by Löwdin's method, and our own script averages over energy, so counts and shares are approximate.", "A shell's centre is the mean energy of the middle 80% of its filled states, over all its element's atoms, and its marks are the means around their 10% and 90% points. Its count includes its share of the bonds, so a formally empty shell has one too.", "Energies are from the valence-band top, and states are counted down to −12 eV, or −17 for Cs 5p and Se 4p. A shell may have gaps between its marks, so its centre is a mean and needn't be a level. Weight in a distant band can pull a mark far out, and the centre too.", "The shares of the highest filled and the lowest empty state are means over any states that are degenerate with them. Those within 0.3 eV can differ, since a flatter band nearby can outweigh that state.", "The empty d shell of Cs isn't projected on, so the other atoms' shares take in part of that weight.", "These states are calculated without spin–orbit coupling, which would split Cs 5p and Se 4p.", "The remaining notes are on the crystal's structure and ground state.", "r²SCAN+rVV10 puts Cu's and Ag's filled d levels too high, so such a compound's gap is typically 0.6 to 1.1 eV too narrow, and can close."], "caution": "Some of these results are doubtful; see the notes after them.", "structure": {"cell": {"a": 6.593, "b": 16.086, "c": 6.569}, "sites": [["Cs", "8j", 0.2385, 0.3268, 0], ["Li", "4a", 0, 0, 0.25], ["Ag", "4b", 0.5, 0, 0.25], ["Se", "8j", 0.2363, 0.0885, 0]], "relaxed_in": "r²SCAN+rVV10", "starting_structure": "a calculated one from the Alexandria database"}, "values": {"filled_shells": {"Cs 5p": {"electrons_per_atom": 5.9, "centre_eV": -8.89, "lower_mark_eV": -9.3, "upper_mark_eV": -8.6}, "Ag 4d": {"electrons_per_atom": 9.9, "centre_eV": -3.2, "lower_mark_eV": -3.7, "upper_mark_eV": -1.4}, "Se 4p": {"electrons_per_atom": 5.3, "centre_eV": -1.53, "lower_mark_eV": -3.4, "upper_mark_eV": -0.4}}, "shares_within_0.3_eV_of_the_valence_band_top_percent": {"Se 4p": 77, "Ag 4d": 17, "the rest": 6}, "shares_within_0.3_eV_of_the_conduction_band_bottom_percent": {"Se 4p": 4, "the rest": 96}, "shares_of_the_highest_filled_state_percent": {"Se 4p": 83, "Ag 4d": 15, "the rest": 2}, "shares_of_the_lowest_empty_state_percent": {"Se 4p": 5, "the rest": 95}}, "ground_state": {"method": "r²SCAN+rVV10", "program": "our DFT code", "energy_above_hull_meV_per_atom": 3, "magnetic_order": "none"}, "notes_on_the_results": {"notes": ["The highest energy at which Cs 5p holds most of the states is −8.51 eV, and the next band begins 4.50 eV above that.", "The rest of the states lies in shells that aren't named, such as most elements' outer s, or in no orbital, as between the atoms. At the conduction-band bottom it is so large that the named shells are a poor description. Most metals' empty p shells aren't projected on, so their neighbours' counts and shares take in part of that weight."]}, "run_times": {"this_property": ["Our DFT code, r²SCAN+rVV10 single point with density of states (12 atoms, 4×4×4 k-mesh, 9×9×9 k-mesh for the density of states): 60 s on 16 vCPUs (Intel Xeon)."]}}